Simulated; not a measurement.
{"formula": "MgZr3Mn2", "space_group": "P4/mmm", "property": "magnetic ordering temperature, exchange couplings and magnons", "method": {"name": "r²SCAN linear response, with a classical Monte Carlo", "program": "The DFT code and UppASD 6.0.2"}, "notes": ["The spins are turned slightly, with all the electrons free to relax, and the energy is mapped on E = −Σ J e·e over pairs of unit vectors, so a positive J favours parallel spins.", "The Curie–Weiss temperature is much rougher than an ordering temperature, and can have the wrong sign where couplings compete.", "A coupling's neighbours are the number of such pairs that an atom of its first site has, on average.", "An element's sites are numbered as they come in the structure.", "The remaining notes are on the crystal's structure and ground state.", "r²SCAN can give a metal moments that are too large, or that the real one lacks, and can choose the wrong order.", "r²SCAN's large moments on Mn made several metals' volumes over 5% too large in our tests."], "caution": "Some of these results are doubtful; see the notes after them.", "structure": {"cell": {"a": 3.069, "c": 12.984}, "sites": [["Mg", "1a", 0, 0, 0], ["Zr", "1d", 0.5, 0.5, 0.5], ["Zr", "2h", 0.5, 0.5, 0.1947], ["Mn", "2g", 0, 0, 0.3437]], "relaxed_in": "r²SCAN", "starting_structure": "a calculated one from the Alexandria database"}, "values": {"curie_temperature_K": 795, "mean_field_temperature_K": 1040, "curie_weiss_temperature_K": 1040, "model_keeps_the_order": true, "magnon_bandwidth_meV": 287, "mean_spins_with_what_they_induce_μB": {"Mn": 2.61}, "chief_couplings": [{"pair": "Mn–Mn", "distance_Å": 3.07, "neighbours": 4, "J_meV": 32.0}, {"pair": "Mn–Mn", "distance_Å": 4.06, "neighbours": 1, "J_meV": 25.5}, {"pair": "Mn–Mn", "distance_Å": 4.34, "neighbours": 4, "J_meV": 10.9}, {"pair": "Mn–Mn", "distance_Å": 5.94, "neighbours": 4, "J_meV": -4.6}, {"pair": "Mn–Mn", "distance_Å": 6.14, "neighbours": 4, "J_meV": 14.2}, {"pair": "Mn–Mn", "distance_Å": 7.36, "neighbours": 4, "J_meV": 4.2}, {"pair": "Mn–Mn", "distance_Å": 8.68, "neighbours": 4, "J_meV": 2.0}, {"pair": "Mn–Mn", "distance_Å": 12.98, "neighbours": 2, "J_meV": 1.0}]}, "ground_state": {"method": "r²SCAN", "program": "dft", "energy_above_hull_meV_per_atom": 86, "magnetic_order": "ferrimagnetic", "kind_of_order_is_decided_in_this_method": false}, "notes_on_the_results": {"notes": ["In this calculation it is a metal. The moments on Zr1 (0.71 μB) and Zr2 (0.60 μB) count as induced, and not as spins. Induced moments are by Hirshfeld's partitioning.", "All of one atom's couplings add up to: Mn +268 meV. The model fades them out between 12 and 24 Å, and each sum is of the faded ones, though the chief couplings are given whole.", "In the model this order is stable against every small turn, so no spiral, canting or other order lies lower.", "The magnons are from linear spin-wave theory without anisotropy, and the stiffness D of ħω = Dq² is 586 meV Å², the geometric mean of three principal values that run from 230 to 930. That is an exchange stiffness A of 10 pJ/m. But the long waves depend too much on distant couplings for that to be given as a value. The higher magnons would be broadened by the electrons' spin flips.", "The response is on a k-mesh of 784 points, with a smearing of 0.1 eV.", "A metal's distant couplings converge slowly. In our test on 142 metals of up to 16 atoms, by the force theorem, a k-mesh 1.5 times as fine, with the couplings faded out by 36 Å, changed the mean-field temperature by a median 1%. It changed those stiffnesses and magnon speeds that we would give as values by a median 3%, and one in ten by over 14%, and it reversed the order's stability against small turns in 9 of the metals.", "The remaining notes are on the crystal's structure and ground state.", "The crystal's relaxation moved far from the starting structure.", "The magnetic order is undecided, since the lowest states are too close to rank with confidence."]}, "run_times": {"this_property": ["r²SCAN single point (6 atoms, 144 k-points, spin-polarised, light settings): 9 s on 4 vCPUs (Intel Xeon).", "r²SCAN single point with exchange couplings (6 atoms, 784 k-points, spin-polarised): 8.0 min on 8 vCPUs (Intel Xeon).", "UppASD, classical Heisenberg Monte Carlo temperature scan with the model's ground state and spin waves (2 spins and 954 couplings per cell, supercells of some thousands of spins): 11 min on 2 vCPUs (AMD EPYC).", "Together these used 86 vCPU-minutes."]}}